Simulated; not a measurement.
{"formula": "ScIr3B2", "space_group": "P6/mmm", "property": "surface energy and work function", "of": {"face": "(0 0 0 1)", "termination": "half a plane of ScB2, with 3 Ir at 1.45 Å beneath it as cut"}, "method": {"name": "r²SCAN on a slab", "program": "dft", "known_error": "In our r²SCAN tests, work functions were 0.2 eV too low on average and up to 0.7 (37 faces of 16 crystals), and five elements' mean surface energies within 21% of measurement; compounds' are untested."}, "notes": ["The surface stress is rough: in our test on one face of a metal, it went from 0.8 to 1.9 N/m with the mesh and the thickness.", "The cut leaves half of one plane on each side, and a face that ends in a whole plane can have very different values.", "The slab is bare and stoichiometric. A learned potential (PET-OMat) chose its cut and starting positions, from which r²SCAN relaxed it. A reconstruction may have been missed, and no other thickness was tried.", "The values leave out spin–orbit coupling.", "The remaining notes are on the crystal's structure and ground state.", "r²SCAN can give a metal moments that are too large, or that the real one lacks, and can choose the wrong order."], "caution": "Some of these results are doubtful; see the notes after them.", "values": {"surface_energy_J_per_m2": 2.4, "work_function_eV": 4.02, "tensile_surface_stress_averaged_over_directions_N_per_m": 5.9, "outer_atoms_move_out_from_slab_middle_A": {"Sc": -0.07, "B": -0.08}}, "structure": {"cell": {"a": 5.54, "c": 2.901}, "sites": [["Sc", "1a", 0, 0, 0], ["Ir", "3g", 0.5, 0, 0.5], ["B", "2c", "1/3", "2/3", 0]], "relaxed_in": "r²SCAN", "starting_structure": "a calculated one from the Materials Project", "slab": {"atoms": 48, "thickness_A": 11.6, "surface_cell": {"a": 5.54, "b": 9.6, "gamma": 90.0}}}, "ground_state": {"method": "r²SCAN", "program": "dft", "energy_above_hull_meV_per_atom": 57, "magnetic_order": "antiferromagnetic", "kind_of_order_is_decided_in_this_method": false}, "notes_on_the_results": {"notes": ["The slab loses the crystal's weak moments, of up to 0.25 μB, so its energy is counted from the crystal without them. A run can lose moments even where they would lower its energy, so a slab with moments may be lower.", "The cut breaks 22.6 Ir–B (2.16 Å), 22.6 Sc–Ir (3.13 Å), 11.3 Ir–Ir (2.90 Å), 7.5 Sc–B (3.20 Å) and 3.8 Sc–Sc (2.90 Å) bonds per nm², for the two new faces together.", "The remaining notes are on the crystal's structure and ground state.", "The magnetic order is undecided, since the lowest states are too close to rank with confidence."]}, "run_times": {"this_property": ["The learned potential PET-OMat, first guess at the structure, which DFT may not use (12 atoms): 7 s on 4 vCPUs (Intel Xeon).", "The learned potential PET-OMat, screening and relaxations of candidate slabs, 3 runs (at most 96 atoms): from 44 s (1 face) to 3.3 min (10 faces) on 16 vCPUs (Intel Xeon), summing to 5.4 min.", "r²SCAN relaxation in a fixed cell, 9 runs (spin-polarised, cell with vacuum): from 76 s (24 atoms, 91 k-points, 5 steps) to 13 min (72 atoms, 20 k-points, 10 steps) on 16 vCPUs (AMD EPYC), summing to 60 min.", "r²SCAN single point, 13 runs: from 19 s (12 atoms, 1,380 k-points) to 4.4 min (48 atoms, 95 k-points, spin-polarised, cell with vacuum) on 16 vCPUs (AMD EPYC), summing to 21 min.", "Together these used 23 vCPU-hours.", "These runs were for 6 cuts of its faces together."]}}